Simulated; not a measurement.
{"formula": "InAlN2", "space_group": "Pmc2_1", "property": "point defect", "of": {"defect": "interstitial N"}, "method": {"name": "HSE06 supercell at one k-point, with the atoms held where r²SCAN left them after a search in PBEsol, and corrected for its size", "program": "VASP 6.6.1, with our DFT code for the band gap and the permittivities, and pydefect 0.10.1 for the correction", "known_error": "This sort of defect wasn't checked systematically, but donors' levels deeper than 0.1 eV were 0.3 eV from measured ones on average, and anion vacancies' 0.5 eV."}, "notes": ["Charges from +3 to −3 were calculated, in a supercell of 64 atoms whose images lie 10.3 Å apart. There, at one mean-value k-point, away from Γ, VASP relaxed 24 defect structures with PBEsol, and then, with r²SCAN, the best at each charge that the defect held. A relaxation stops, often at its first step in the second functional, once it is predicted to gain under 4 meV more in the first or 8 meV in the second, and that gain is counted. One that runs out of steps may have up to 50 meV left. The size correction (after Kumagai and Oba) uses a static permittivity of 9.6 to 11.0 by axis.", "Each charge's spin was chosen in PBEsol, at a k-point that splits degenerate levels, so a higher one may be the true one. Only its likeliest places were calculated, so a lower one may have been missed. Only the nearest neighbours are listed, so longer bonds may be left out.", "The remaining notes are on the crystal's structure and ground state.", "The gap in r²SCAN is typically 20 to 30% too narrow, by our tests."], "caution": "Some of these results are doubtful; see the notes after them.", "values": {"host_band_gap_eV": 2.5, "stable_charges": [2, 1, 0, -1], "transition_levels": [{"charges": "+2/+1", "above_valence_band_eV": 0.54, "below_conduction_band_eV": 1.96}, {"charges": "+1/0", "above_valence_band_eV": 1.79, "below_conduction_band_eV": 0.72}, {"charges": "0/-1", "above_valence_band_eV": 2.42, "below_conduction_band_eV": 0.09}]}, "structure": {"cell": {"a": 3.294, "b": 5.771, "c": 5.372}, "sites": [["In", "2a", 0, 0.176, 0], ["Al", "2b", 0.5, 0.3394, 0.4984], ["N", "2a", 0, 0.1893, 0.5937], ["N", "2b", 0.5, 0.3659, 0.1484]], "relaxed_in": "r²SCAN", "starting_structure": "an ordered model of a disordered alloy, made by putting other elements into a structure from the Materials Project or the Crystallography Open Database and relaxing it with the learned potential PET-OMat"}, "ground_state": {"method": "r²SCAN", "program": "our DFT code", "energy_above_hull_meV_per_atom": 39, "magnetic_order": "none"}, "notes_on_the_results": {"notes": ["VASP then ran HSE06 on five of the defect's structures and on the perfect cell, with the atoms held. Those are the states that were stable in r²SCAN or might become so, and the hybrid hasn't tested any other charge. The valence-band top is the perfect cell's highest level, moved by r²SCAN's step from its k-point to the true top, and the gap of 2.5 eV is HSE06's by our DFT code.", "As the Fermi level rises through the gap, the defect's charge goes from +2 to +1, then 0, then −1. (+2/+1) lies 0.54 eV above the valence-band top and 1.96 eV below the conduction-band bottom. (+1/0) lies 1.79 eV above the valence-band top and 0.72 eV below the conduction-band bottom. (0/−1) lies 2.42 eV above the valence-band top and 0.09 eV below the conduction-band bottom.", "Counting from the valence-band top, the study from r²SCAN's energies, in the same gap, has (+2/+1) at 0.52 eV; (+1/0) at 1.84 eV; (0/−1) at 2.39 eV.", "At a charge of −1, it has 1 N at 1.58 Å and 1 Al at 1.80 Å, and one N atom has moved 0.9 Å away from it. At a charge of 0, with one unpaired electron and 85% of the atoms' spin on two N, it has 1 N at 1.42 Å, and one N atom has moved 0.8 Å away from it. At a charge of +1, with two unpaired electrons and 86% of the atoms' spin on two N, it has 1 N at 1.31 Å. At a charge of +2, with one unpaired electron and 85% of the atoms' spin on two N, it has 1 N at 1.20 Å.", "At a charge of +3, HSE06 leaves a force of 2.6 eV/Å, net of any in the perfect cell, on an atom of a localised state that misses being stable by 0.28 eV, so that state might gain up to some tenths of an eV by relaxing.", "The level (0/−1) lies so near the conduction-band bottom that the charge −1 may not be stable. HSE06 often makes so wide a gap too narrow, by a few tenths of an eV or, in the widest, by over 2 eV, so levels may lie further from one edge or both than is given, and one just inside the true gap may be missed.", "The remaining notes are on the crystal's structure and ground state.", "Another structure of this formula, one from the Materials Project in space group Pna2_1, lies 26 meV per atom below the crystal."]}, "run_times": {"this_property": ["Our DFT code, r²SCAN single point (8 atoms, 90 k-points): 6 s on 4 vCPUs (AMD EPYC).", "Our DFT code, HSE06 single point with band energies (8 atoms, 108 k-points, bands at 2 k-points): 31 s on 16 vCPUs (AMD EPYC).", "Our DFT code, r²SCAN single point with band energies (8 atoms, 250 k-points, bands at 4 k-points): 8 s on 4 vCPUs (AMD EPYC).", "Our DFT code, r²SCAN DFPT Γ-point phonons, permittivity and Born charges with their ground state (8 atoms, 144 k-points, further k-points of its own for the field's response): 22 s on 16 vCPUs (AMD EPYC).", "pydefect, finite-size charge corrections, 32 runs: 2 to 3 s each on 4 vCPUs, summing to 71 s.", "Its runs, timed or not, include those on the perfect crystal, and the semilocal search for the defect's structures."]}}